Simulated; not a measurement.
{"property": "binding of a point defect to a dislocation", "host": "BAs", "host_structure": "zinc-blende", "dislocation": "90° Shockley partial", "burgers_vector": "1/6⟨112⟩, 1.95 Å long", "line": "⟨110⟩", "glide_plane": "{111}", "core": "B core", "form": "glide set, with the double-period reconstruction", "defect": "Ge in place of B", "series": ["Substitutes for B, and its vacancy, at the 90° Shockley partial (B core; double period) in BAs, by defect", "Ge in place of B at the dislocations of BAs, by dislocation"], "definition": "The defect's energy in the perfect crystal less that at its best place found at the core, each over the same cell without it, so that a positive value means attraction. The defect is defined by the atoms added and removed, and may take any shape. The main value has the Fermi level at the middle of each method's own gap, and on each side the charge that HSE06 makes stable there, among those found. The cores' own bands keep their filling.", "cell": "A periodic cell of 576 atoms, 13.5 Å long along the line, has two straight dislocations of opposite sign, joined by a ribbon of intrinsic stacking fault. Each lies 17 Å from the nearest other, and the cell was strained to cancel its mean stress, except along the line. The two cores are chemically unlike, and can carry opposite charges, which shifts each one's electrostatic potential. One dislocation takes the defect.", "method": "Plane-wave PAW DFT in our DFT code, at 0 K, with no vibrations or spin–orbit coupling. Every run has a cutoff of 330 eV (the middle of its fade, and below the program's default for many elements), with our DFT code's larger frozen core for As, and Gaussian smearing of 0.01 eV. r²SCAN relaxed the structures, at its own lattice. The values in HSE06 and a dielectric-dependent r²SCAN hybrid (10.7% exact exchange, which is 1/ε∞ in r²SCAN) are single points on those. Each supercell's energy follows our DFT code's search for lower electronic states, magnetic ones included. The reference is a perfect supercell of 576 atoms with the same length along the line. Forces are under 0.02 eV/Å, at the k-point (¼, ¼, ¼). Charged cells have Kumagai and Oba's correction, with r²SCAN's static permittivity (a mean of 9.4), and the two cells are aligned by the potential at the atoms farthest from the cores. A charge counts only where our own test finds its carriers bound to the defect, and not spread through the cell or along a core. A carrier that only a hybrid's own relaxation would trap is missed.", "search": "At the core the learned potential PET-MAD made 66 relaxations, from unlike sites and from random leaps. At each charge of the main search another learned potential relaxed 46 starts. DFT relaxed 11 structures: the lowest of those and some sites picked for their strain or bonding, and at other charges its own lowest and some with a bond opened. The perfect crystal was searched likewise, with 3 in DFT.", "known_errors": "This kind of calculation missed its small check against measurements. In Si, r²SCAN binds neutral O 44% and neutral B 90% more strongly than measured, and neutral Au 53% more weakly, though measurements average over sites. A weaker check of sites, mostly against images of nitride alloys, passed with 9 of 10: in eight cases in GaN, AlN and diamond (four from one experiment) r²SCAN puts the solute on the observed side of the core, as its size alone would, and in GaN it picks the dislocation that gathers more Al, but not the one that gathers more Mg. Binding energies in other hosts, and the charge levels, are unchecked. In 15 repeats, a cell with 1.8 times the atoms changed r²SCAN's binding by 0.025 eV (3%) on average, and by up to 0.08 eV (20%) for a charged dopant in GaAs. In 5, a longer line changed it by 0.016 eV (1%) on average. In 29 random cases, two searches from different seeds, one twice as wide and neither with exchanges of atoms, gave main values within 0.05 eV in 25. For a vacancy and an interstitial in SiC they differed by 0.6 and 0.7 eV (19 and 66%). In 6 cases the energy at some charge differed by over 0.1 eV, so the other charges and the levels are less sure. On 67 bindings in 14 semiconductors, r²SCAN in VASP differed by 0.024 eV (2%) on average, and at most by 0.18 eV (43%), for Cu in InP. That leaves out five in which VASP ended in another spin state, and those in which it gave no value. In 58 tests of r²SCAN, PBEsol and RPBE on small cells, these settings gave forces within 0.5% of those at 600 eV with the default cores.", "doubts": ["A charged defect's binding here includes the electrostatic potential of a charged line, which depends on the distance to the other core, and in a real crystal on its screening.", "Some of these results are doubtful; see the notes after them."], "charge": {"at_the_core": 1, "in_the_perfect_crystal": 1}, "binding_energy_eV": {"r²SCAN": 1.56, "HSE06": 1.62, "dielectric-dependent r²SCAN hybrid": 1.6}, "agreement": "All find attraction. They span 0.06 eV, or 4% of their mean size.", "by_charge": {"+1": {"r²SCAN at the core": "1 B + 3 As at 2.06–2.41 Å, 0.0 μB", "r²SCAN in the perfect crystal": "4 As at 2.32 Å, 0.0 μB", "binding_eV": {"r²SCAN": 1.56, "HSE06": 1.62}}, "0": {"r²SCAN at the core": "changes the other dislocation's bonds, probably by passing carriers to it", "r²SCAN in the perfect crystal": "leaves electrons in a band"}, "−1": {"r²SCAN at the core": "changes the other dislocation's bonds, probably by passing carriers to it", "r²SCAN in the perfect crystal": "leaves electrons in a band"}}, "charge_levels": {"about": "Transitions between the charges that count, in eV above the perfect crystal's valence edge, so with no shallow, hydrogen-like ones. HSE06 has only the charges that r²SCAN makes stable in or near its gap, at the core or in the crystal. The core's are given only within the window in which the clean core stays neutral, as judged by the clean array's bands and by opening a bond to trap two carriers.", "r²SCAN": {"crystal's_gap": 1.4, "in_the_perfect_crystal": "none found", "window": [0.11, 0.54], "at_the_core": "none found", "binding_eV_with_the_Fermi_level_at_the_window's_ends": [1.56, 1.56]}, "HSE06": {"crystal's_gap": 1.84, "in_the_perfect_crystal": "none found", "window": [0.13, 0.98], "at_the_core": "none found", "binding_eV_with_the_Fermi_level_at_the_window's_ends": [1.62, 1.62]}}, "by_place": {"about": "r²SCAN's binding at each unlike place that it relaxed, with the charge +1 there and in the perfect crystal.", "columns": ["x from the core's middle (Å)", "y", "the clean site's volume (% over the crystal's)", "nearest atoms", "binding (eV)"], "rows": [[0.7, 0.1, -6.4, "1 B + 3 As at 2.06–2.41 Å", 1.56], [-0.7, 0.1, -7.5, "1 B + 3 As at 2.06–2.40 Å", 1.46], [-0.1, -2.7, 7.9, "4 As at 2.35–2.39 Å", 1.24], [7.9, -8.4, 0.3, "4 As at 2.32 Å", 0.05, "between the dislocations"], [1.9, 2.9, -7.7, "4 As at 2.27–2.30 Å", -0.22]]}, "structures_in_r²SCAN": {"about": "Of the main states. Atoms are given in Å from the guest, with z along the line, and at the core y normal to {111}. The crystal's nearest neighbours are 2.07 Å apart. A Löwdin charge depends on its basis, and suits only a comparison of the two places.", "clean_core": {"period_ang": 6.77, "in_6.77_ang_of_line": {"rings_of_3_4_5_or_7_atoms": {"5": 4, "7": 8}, "atoms_without_their_four_usual_neighbours": {"B bonded to 3 As and 1 B": 4}}, "shortest_and_longest_bonds_ang": {"B–As": [2.0, 2.22], "B–B": [1.79, 1.79]}, "least_and_greatest_bond_angle_deg": [91, 134]}, "at_the_core": {"ang_from_the_core's_middle": 0.7, "side": "level with its middle", "clean_site's_Voronoi_volume_percent_over_the_crystal's": -6.4, "clean_site's_neighbours": {"As": 3, "B": 1}, "electron's_potential_energy_at_the_clean_site_over_the_far_atoms'_eV": 0.92, "nearest_atoms": "1 B + 3 As at 2.06–2.41 Å", "ang_off_its_site": 0.07, "host_atoms_that_moved_over_0.3_bonds": 0, "Lowdin_charge_e": 0.24, "moment_added_to_the_cell_muB": 0.0, "charge_correction_eV": 0.09, "atoms": ["Ge 0.00 0.00 0.00", "B 1.91 0.07 -0.78", "As -1.44 -0.88 -1.55", "As -0.67 2.21 0.60", "As -0.08 -0.82 2.26", "As 2.84 -0.79 0.80", "B 1.88 -0.10 2.48", "As 2.15 2.09 -0.97", "B 1.24 2.82 0.71", "B -0.84 -2.88 -1.11", "B -3.27 -0.10 -0.94", "B -1.63 2.79 -1.10", "As -0.77 2.02 -2.82", "As 0.35 -3.50 0.62", "B -1.42 0.07 -3.44"]}, "in_the_perfect_crystal": {"nearest_atoms": "4 As at 2.32 Å", "ang_off_its_site": 0.0, "host_atoms_that_moved_over_0.3_bonds": 0, "Lowdin_charge_e": 0.14, "moment_added_to_the_cell_muB": 0.0, "charge_correction_eV": 0.09, "atoms": ["Ge 0.00 0.00 0.00", "As 1.10 -0.77 1.89", "As 1.10 -0.77 -1.89", "As -2.18 -0.77 0.00", "As 0.00 2.32 0.00", "B 0.00 0.00 3.44", "B 0.00 0.00 -3.44", "B -2.98 0.00 -1.73", "B -2.98 0.00 1.73", "B -1.00 2.81 -1.73", "B -1.00 2.81 1.73", "B -1.99 -2.82 0.00", "B 2.00 2.81 0.00", "B 2.99 0.00 -1.72", "B 2.99 0.00 1.72", "B 1.00 -2.82 -1.72", "B 1.00 -2.82 1.72"]}}, "notes_on_the_results": {"doubts": ["In r²SCAN the clean cell would itself take up charge at that Fermi level, so the neutral line isn't the true reference there."]}, "run_times": ["r²SCAN relaxation of the host alone in the dipole's cell, with a search for lower electronic states, in our DFT code (576 atoms): 20 s on one H100.", "a search of a defect's sites and shapes, with the learned potential PET-MAD, 2 runs (576 atoms): 325 to 386 s each on 16 vCPUs (AMD EPYC).", "r²SCAN relaxation of the defect in the dipole's cell, with a search for lower electronic states, in our DFT code, 11 runs (576 atoms): 21 to 46 s each on one H100.", "relaxations with a learned potential, and not DFT, 6 runs (576 atoms): 3 to 7 s each on one shared H100.", "HSE06 single point of the defect in the dipole's cell, with a search for lower electronic states, in our DFT code (576 atoms): 35 s on one H100.", "HSE06 single point of the host alone in the dipole's cell, with a search for lower electronic states, in our DFT code (576 atoms): 34 s on one H100.", "r²SCAN relaxation of carriers that the clean core traps, in the dipole's cell, with a search for lower electronic states, in our DFT code, 2 runs (576 atoms): 23 to 40 s each on one H100.", "dielectric-dependent r²SCAN hybrid single point of the defect in the dipole's cell, with a search for lower electronic states, in our DFT code (576 atoms): 45 s on one H100.", "dielectric-dependent r²SCAN hybrid single point of the host alone in the dipole's cell, with a search for lower electronic states, in our DFT code (576 atoms): 42 s on one H100.", "r²SCAN relaxation of the host alone in the perfect supercell, with a search for lower electronic states, in our DFT code (576 atoms): 20 s on one H100.", "r²SCAN relaxation of the defect in the perfect supercell, with a search for lower electronic states, in our DFT code, 3 runs (576 atoms): 20 to 48 s each on one H100.", "HSE06 single point of the defect in the perfect supercell, with a search for lower electronic states, in our DFT code (576 atoms): 36 s on one H100.", "HSE06 single point of the host alone in the perfect supercell, with a search for lower electronic states, in our DFT code (576 atoms): 38 s on one H100.", "dielectric-dependent r²SCAN hybrid single point of the defect in the perfect supercell, with a search for lower electronic states, in our DFT code (576 atoms): 46 s on one H100.", "dielectric-dependent r²SCAN hybrid single point of the host alone in the perfect supercell, with a search for lower electronic states, in our DFT code (576 atoms): 47 s on one H100."]}